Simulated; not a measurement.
{"formula": "Mg4Pd7Au", "space_group": "P-1", "property": "orbital make-up of the electronic states", "method": {"name": "r²SCAN, with Löwdin's projections of the states", "program": "our DFT code", "known_error": "In our tests on 61 crystals, our DFT code and VASP agreed within 0.05 eV on a centre and 1 point on a share nine times in ten, but another choice of orbitals often changes a share by 10 to 60% of itself, and typically moves a centre by 0.1 eV, or by 0.3 for an early metal's d and 0.7 for a metal's p."}, "notes": ["Our DFT code projects the states on free atoms' orbitals, made orthogonal by Löwdin's method, and our own script averages over energy, so counts and shares are approximate.", "A shell's centre is the mean energy of the middle 80% of its filled states, over all its element's atoms, and its marks are the means around their 10% and 90% points. Its count includes its share of the bonds, so a formally empty shell has one too.", "Energies are from the Fermi level, and states are counted down to −12 eV. A shell may have gaps between its marks, so its centre is a mean and needn't be a level. Weight in a distant band can pull a mark far out, and the centre too.", "Densities of states are of both spins, and are converged to about 5%, except beside narrow peaks and in dips. Those at the Fermi level are averaged over about 0.1 eV, so beside a steep edge they take in its tail.", "These states are calculated without spin–orbit coupling, which would split Au 5d."], "caution": "Some of these results are doubtful; see the notes after them.", "structure": {"cell": {"a": 4.99, "b": 5.523, "c": 7.313, "alpha": 77.94, "beta": 72.95, "gamma": 89.25}, "sites": [["Mg", "2i", 0.1869, 0.9338, 0.3205], ["Mg", "2i", 0.3162, 0.3412, 0.6776], ["Pd", "1a", 0, 0, 0], ["Pd", "2i", 0.1788, 0.4189, 0.3425], ["Pd", "2i", 0.3204, 0.8431, 0.6581], ["Pd", "2i", 0.4962, 0.7487, 1], ["Au", "1c", 0, 0.5, 0]], "relaxed_in": "r²SCAN", "starting_structure": "a calculated one from the Alexandria database"}, "values": {"filled_shells": {"Pd 4d": {"electrons_per_atom": 9.6, "centre_eV": -2.69, "lower_mark_eV": -4.5, "upper_mark_eV": -1.1}, "Au 5d": {"electrons_per_atom": 9.7, "centre_eV": -4.64, "lower_mark_eV": -5.6, "upper_mark_eV": -2.1}}, "states_at_the_fermi_level_per_eV_per_atom": 0.35, "mean_states_per_eV_per_atom_in_ranges_from_the_fermi_level": {"−1.5 to 0 eV": 0.85, "−0.3 to 0 eV": 0.35, "0 to 0.3 eV": 0.35, "0 to 1.5 eV": 0.31}, "shares_at_the_fermi_level_percent": {"Pd 4d": 43, "Au 5d": 3, "the rest": 54}, "states_at_the_fermi_level_per_eV_per_atom_of_its_element": {"Pd 4d": 0.26, "Au 5d": 0.11}}, "ground_state": {"method": "r²SCAN", "program": "our DFT code", "energy_above_hull_meV_per_atom": 79, "magnetic_order": "none"}, "notes_on_the_results": {"notes": ["Within 1.5 eV of the Fermi level the density of states, per eV and atom and averaged over about 0.1 eV, is highest (1.73) at −1.40 eV. Within 1.5 eV of the Fermi level it is lowest (0.29) at +1.25 eV.", "The rest of the states lies in shells that aren't named, such as most elements' outer s, or in no orbital, as between the atoms. At the Fermi level it is so large that the named shells are a poor description. Most metals' empty p shells aren't projected on, so their neighbours' counts and shares take in part of that weight."]}, "run_times": {"this_property": ["Our DFT code, r²SCAN single point with density of states (12 atoms, 280 k-points, 1,680-point k-mesh for the density of states): 63 s on 16 vCPUs (AMD EPYC)."]}}